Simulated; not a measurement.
{"formula": "CuMgFeF6", "space_group": "P4_2nm", "property": "orbital make-up of the electronic states", "method": {"name": "r²SCAN+U (U = 2.5 eV on Fe), with Löwdin's projections of the states", "program": "our DFT code", "known_error": "In our tests on eleven compounds of Cr to Ni, VASP's U, which acts on other orbitals than our DFT code's, gave the d states 1 to 9 points more of the valence edge, in one made the lowest empty state another band's, and moved the d states' centre up by up to 0.4 eV and the anion's p down by up to 0.6 in the five where those were compared, while another choice of orbitals often changes a share by 10 to 60% of itself."}, "notes": ["Our DFT code projects the states on free atoms' orbitals, made orthogonal by Löwdin's method, and our own script averages over energy, so counts and shares are approximate.", "A shell's centre is the mean energy of the middle 80% of its filled states, over all its element's atoms, and its marks are the means around their 10% and 90% points. Its count includes its share of the bonds, so a formally empty shell has one too.", "What a shell has below the lowest energy that is counted, as in the 2s bands of N, O and F, is left out, so its count can be short.", "Energies are from the valence-band top, and states are counted down to −12 eV. A shell may have gaps between its marks, so its centre is a mean and needn't be a level. Weight in a distant band can pull a mark far out, and the centre too.", "The U lowers the filled states of the shell that it acts on and raises the empty ones, so these figures depend on its size.", "The shares of the highest filled and the lowest empty state are means over any states that are degenerate with them. Those within 0.3 eV can differ, since a flatter band nearby can outweigh that state.", "The rest of the states lies in shells that aren't named, such as most elements' outer s, or in no orbital, as between the atoms. Most metals' empty p shells aren't projected on, so their neighbours' counts and shares take in part of that weight.", "The remaining notes are on the crystal's structure and ground state.", "r²SCAN+U can choose the wrong magnetic order, or give one to a crystal that really has none."], "caution": "The crystal's structure or ground state is in some doubt; see the notes after the results.", "values": {"filled_shells": {"Cu 3d": {"electrons_per_atom": 9.2, "centre_eV": -2.35, "lower_mark_eV": -5.4, "upper_mark_eV": -1.0}, "Fe 3d": {"electrons_per_atom": 6.0, "centre_eV": -3.97, "lower_mark_eV": -7.0, "upper_mark_eV": -0.6}, "F 2p": {"electrons_per_atom": 5.8, "centre_eV": -5.36, "lower_mark_eV": -7.0, "upper_mark_eV": -3.5}}, "shares_within_0.3_eV_of_the_valence_band_top_percent": {"Fe 3d": 81, "Cu 3d": 14, "F 2p": 4, "the rest": 1}, "shares_within_0.3_eV_of_the_conduction_band_bottom_percent": {"Cu 3d": 67, "F 2p": 16, "Fe 3d": 15, "the rest": 3}, "shares_of_the_highest_filled_state_percent": {"Fe 3d": 95, "F 2p": 4, "Cu 3d": 1, "the rest": 1}, "shares_of_the_lowest_empty_state_percent": {"Cu 3d": 72, "Fe 3d": 12, "F 2p": 12, "the rest": 3}}, "structure": {"cell": {"a": 4.622, "c": 9.605}, "sites": [["Cu", "2a", 0, 0, 0], ["Mg", "2a", 0, 0, 0.3345], ["Fe", "2a", 0, 0, 0.6681], ["F", "4c", 0.202, 0.202, 0.4963], ["F", "4c", 0.1976, 0.1976, 0.1752], ["F", "4c", 0.2028, 0.2028, 0.8326]], "relaxed_in": "r²SCAN+U (U = 2.5 eV on Fe)", "starting_structure": "a calculated one from the Alexandria database"}, "ground_state": {"method": "r²SCAN+U", "program": "our DFT code", "energy_above_hull_meV_per_atom": 32, "magnetic_order": "antiferromagnetic"}, "notes_on_the_results": {"notes": ["The remaining notes are on the crystal's structure and ground state.", "The electrons with a U may settle in several states, and this is the lowest that a search found in this cell.", "The crystal has moments on Cu, which has no U, and in our tests on such compounds so narrow a gap in r²SCAN+U was typically a seventh of HSE06's."]}, "run_times": {"this_property": ["Our DFT code, r²SCAN+U single point with density of states (36 atoms, 5×5×5 k-mesh, 9×9×9 k-mesh for the density of states, spin-polarised): 2.0 min on 16 vCPUs (AMD EPYC)."]}}